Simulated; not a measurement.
{"formula": "CeBiO2Cl2", "space_group": "P4mm", "property": "orbital make-up of the electronic states", "method": {"name": "r²SCAN+U (U = 1 eV on Ce), with Löwdin's projections of the states", "program": "dft", "known_error": "We haven't tested it with a U on an f shell, and without a U another choice of orbitals often changes a share by 10 to 60% of itself, and typically moves a centre by 0.1 eV, or by 0.3 for an early metal's d and 0.7 for a metal's p."}, "notes": ["The DFT code projects the states on free atoms' orbitals, made orthogonal by Löwdin's method, and our own script averages over energy, so counts and shares are approximate.", "A shell's centre is the mean energy of the middle 80% of its filled states, over all its element's atoms, and its marks are the means around their 10% and 90% points. Its count includes its share of the bonds, so a formally empty shell has one too.", "What a shell has below the lowest energy that is counted, as in the 2s bands of N, O and F, is left out, so its count can be short.", "Energies are from the valence-band top, and states are counted down to −12 eV, or −17 for Bi 6s. A shell may have gaps between its marks, so its centre is a mean and needn't be a level. Weight in a distant band can pull a mark far out, and the centre too.", "The U lowers the filled states of the shell that it acts on and raises the empty ones, so these figures depend on its size.", "The shares of the highest filled and the lowest empty state are means over any states that are degenerate with them. Those within 0.3 eV can differ, since a flatter band nearby can outweigh that state.", "The rest of the states lies in shells that aren't named, such as most elements' outer s, or in no orbital, as between the atoms. Most metals' empty p shells aren't projected on, so their neighbours' counts and shares take in part of that weight.", "The d shell of Ce is wide enough to take in part of the neighbours' states, so its weight in the filled states can be too high.", "These states are calculated without spin–orbit coupling, which would split Bi 6p and Ce 4f, and could mix or swap the make-up of the band edges.", "The remaining notes are on the crystal's structure and ground state.", "The ground state's two gaps alone don't show whether spin–orbit coupling has inverted the bands.", "In our tests on UO₂, CeO₂ and CeF₃, the gap in r²SCAN+U was about 1 to 3 eV too narrow (against the measured gaps in Chen and Kaltsoyannis, J. Phys. Chem. C 126, 11426, 2022; Lukens et al., Chemical Science, 2023; and Itoh et al., Journal of Luminescence, 2009).", "With spin–orbit coupling a gap in r²SCAN+U is usually too narrow, unless the bands are inverted, so it needn't be nearer the real one than the gap without.", "r²SCAN+U can choose the wrong magnetic order, or give one to a crystal that really has none."], "caution": "The crystal's structure or ground state is in some doubt; see the notes after the results.", "structure": {"cell": {"a": 3.994, "c": 7.129}, "sites": [["Ce", "1a", 0, 0, 0], ["Bi", "1b", 0.5, 0.5, 0.3452], ["O", "2c", 0.5, 0, 0.1842], ["Cl", "1a", 0, 0, 0.5587], ["Cl", "1b", 0.5, 0.5, 0.835]], "relaxed_in": "r²SCAN+U (U = 1 eV on Ce)", "starting_structure": "a calculated one from the Open Quantum Materials Database"}, "values": {"filled_shells": {"Ce 5d": {"electrons_per_atom": 1.2, "centre_eV": -4.64, "lower_mark_eV": -6.1, "upper_mark_eV": -3.2}, "Ce 4f": {"electrons_per_atom": 1.2, "centre_eV": -0.36, "lower_mark_eV": -3.6, "upper_mark_eV": 0.0}, "Bi 6s": {"electrons_per_atom": 1.8, "centre_eV": -10.14, "lower_mark_eV": -11.8, "upper_mark_eV": -3.1}, "Bi 6p": {"electrons_per_atom": 1.3, "centre_eV": -5.27, "lower_mark_eV": -6.2, "upper_mark_eV": -3.2}, "O 2p": {"electrons_per_atom": 4.9, "centre_eV": -4.08, "lower_mark_eV": -6.3, "upper_mark_eV": -2.8}, "Cl 3p": {"electrons_per_atom": 5.5, "centre_eV": -3.91, "lower_mark_eV": -5.4, "upper_mark_eV": -2.8}}, "shares_within_0.3_eV_of_the_valence_band_top_percent": {"Ce 4f": 96, "Ce 5d": 1, "O 2p": 1, "Cl 3p": 1}, "shares_within_0.3_eV_of_the_conduction_band_bottom_percent": {"Bi 6p": 80, "Cl 3p": 3, "O 2p": 1, "Bi 6s": 1, "Ce 5d": 1, "the rest": 13}, "shares_of_the_highest_filled_state_percent": {"Ce 4f": 94, "O 2p": 3, "Ce 5d": 2, "Cl 3p": 1}, "shares_of_the_lowest_empty_state_percent": {"Bi 6p": 83, "Cl 3p": 1, "Bi 6s": 1, "Ce 5d": 1, "the rest": 14}, "other_spins_edge_below_the_valence_band_top_eV": 2.25, "other_spins_edge_above_the_conduction_band_bottom_eV": 0.0, "top_and_bottom_have_opposite_spins": false}, "ground_state": {"method": "r²SCAN+U", "program": "dft", "energy_above_hull_meV_per_atom": 8, "magnetic_order": "ferromagnetic", "kind_of_order_is_decided_in_this_method": false}, "notes_on_the_results": {"notes": ["The remaining notes are on the crystal's structure and ground state.", "The magnetic order is undecided, since the lowest states are too close to rank with confidence.", "An order of the f orbitals strains the crystal by up to 0.2%, which is averaged out in the structure that is given.", "The electrons with a U may settle in several states, and this is the lowest that a search found in this cell."]}, "run_times": {"this_property": ["r²SCAN+U single point with density of states (6 atoms, 224 k-points, 1,568-point k-mesh for the density of states, spin-polarised): 22 s on 16 vCPUs (AMD EPYC)."]}}